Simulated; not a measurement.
{"formula": "CuAlS2", "space_group": "I-42d", "property": "Seebeck coefficient against doping and temperature", "of": {"carriers": "electrons"}, "method": {"name": "Boltzmann equation at a constant relaxation time, on r²SCAN's bands with spin–orbit coupling", "program": "The DFT code and BoltzTraP2 26.3.1", "known_error": "In our only tests with gaps over 1 eV in r²SCAN, on three oxides and TiCoSb, whose gaps reach 2.2 eV, it fell short of all 14 measured coefficients, typically by a third."}, "notes": ["BoltzTraP2 interpolated the bands from 141 k-points that symmetry leaves distinct, and misses further points near the edges by about 1 meV.", "Each mass is that of one parabolic band with as many electrons and the same conductivity or Seebeck coefficient.", "The values without an axis are for grains of all orientations side by side.", "While one sign of carrier conducts, the coefficient depends on how the relaxation time changes with energy, and not on its length. The second set of values has scattering in proportion to the density of states, which in doped crystals missed measurements by more, nearly always falling short, and sometimes had the wrong sign.", "Doping only moves the Fermi level in the static crystal's bands, which is crude at 10²¹ per cm³. Phonon drag and polarons are left out, and whether the crystal can be so doped or so heated isn't calculated.", "The remaining notes are on the crystal's structure and ground state.", "r²SCAN puts Cu's and Ag's filled d levels too high, so such a compound's gap is typically 0.6 to 1.1 eV too narrow, and can close."], "structure": {"cell": {"a": 5.294, "c": 10.478}, "sites": [["Cu", "4a", 0, 0, 0], ["Al", "4b", 0, 0, 0.5], ["S", "8d", 0.2568, 0.25, 0.125]], "relaxed_in": "r²SCAN", "starting_structure": "a measured one from the Crystallography Open Database"}, "values": {"net_doping_per_cm3": [1e+18, 1e+19, 1e+20, 1e+21], "seebeck_coefficient_microvolt_per_K": {"300 K": [-432, -241, -104, -36], "600 K": [-555, -360, -189, -70], "900 K": [-630, -434, -248, -100]}, "seebeck_coefficient_with_scattering_by_density_of_states_microvolt_per_K": {"300 K": [-365, -180, -30, -17], "600 K": [-461, -266, -97, -35], "900 K": [-529, -333, -153, -52]}, "seebeck_coefficient_by_axis_microvolt_per_K": {"a": {"300 K": [-427, -236, -98, -36], "600 K": [-546, -351, -180, -71], "900 K": [-622, -425, -241, -102]}, "c": {"300 K": [-448, -256, -124, -37], "600 K": [-582, -386, -211, -70], "900 K": [-651, -454, -264, -97]}}, "conductivity_over_relaxation_time_1e18_per_ohm_m_s": {"300 K": [0.071, 0.72, 6.9, 55], "600 K": [0.068, 0.67, 6.5, 54], "900 K": [0.063, 0.63, 6.1, 52]}, "conductivity_over_relaxation_time_by_axis_1e18_per_ohm_m_s": {"a": {"300 K": [0.084, 0.84, 7.7, 54], "600 K": [0.075, 0.75, 6.9, 53], "900 K": [0.067, 0.67, 6.4, 52]}, "c": {"300 K": [0.046, 0.47, 5.3, 58], "600 K": [0.052, 0.53, 5.5, 56], "900 K": [0.054, 0.55, 5.5, 53]}}, "fermi_level_above_the_conduction_band_bottom_eV": {"300 K": [-0.06, 0.01, 0.12, 0.36], "600 K": [-0.18, -0.06, 0.09, 0.35], "900 K": [-0.34, -0.16, 0.03, 0.33]}, "conductivity_mass_in_electron_masses": {"300 K": [0.4, 0.39, 0.41, 0.51], "600 K": [0.42, 0.42, 0.44, 0.52], "900 K": [0.45, 0.45, 0.46, 0.54]}, "seebeck_mass_in_electron_masses": {"300 K": [0.62, 0.63, 0.82, 1.2], "600 K": [0.81, 0.82, 0.94, 1.2], "900 K": [0.96, 0.97, 1.0, 1.2]}, "highest_power_factor_over_relaxation_time_1e10_W_per_m_K2_s": {"300 K": 9.6, "600 K": 30, "900 K": 55}, "doping_at_that_power_factor_per_cm3": {"300 K": 3e+20, "600 K": 4e+20, "900 K": 6e+20}, "seebeck_coefficient_at_that_power_factor_microvolt_per_K": {"300 K": -71, "600 K": -109, "900 K": -128}, "with_a_coefficient_of_at_least_100_microvolt_per_K": {"highest_power_factor_over_relaxation_time_1e10_W_per_m_K2_s": {"300 K": 7.8}, "doping_at_that_power_factor_per_cm3": {"300 K": 1e+20}, "seebeck_coefficient_at_that_power_factor_microvolt_per_K": {"300 K": -101}}, "gap_of_these_bands_eV": 2.27}, "ground_state": {"method": "r²SCAN", "program": "dft", "energy_above_hull_meV_per_atom": 0, "magnetic_order": "none"}, "notes_on_the_results": {"notes": ["The bands have a gap of 2.27 eV, against a gap of 2.28 eV without spin–orbit coupling.", "Within 0.3 eV of their bottom, the conduction bands have minima at Γ (one valley), at Γ (one valley, 0.02 eV higher) and at the zone-boundary point k = (0, 0, 1) (one valley, shared by 2 bands, 0.13 eV higher). Here k is in the reciprocal axes of the conventional cell. Valleys with a barrier of under 15 meV between them count as one.", "The highest power factor is sought among the dopings of 10¹⁷ to 10²¹ per cm³ that give the coefficient the carriers' own sign, and leave the Fermi level within 0.5 eV of the gap. At 300 K its coefficient is under 100 μV/K in size, so the carriers' own conduction of heat would leave a poor thermoelectric."]}, "run_times": {"this_property": ["r²SCAN+SOC single point with band energies, 3 runs (8 atoms, 75 k-points): from 17 s (bands at 30 k-points) to 30 s (bands at 45 k-points) on 16 vCPUs (AMD EPYC), summing to 71 s.", "BoltzTraP2, band interpolation and Boltzmann transport (8 atoms, 20 bands, 141 irreducible k-points): 11 s on 4 vCPUs (AMD EPYC).", "BoltzTraP2, band interpolation and search for valleys (8 atoms, 20 bands, 141 irreducible k-points): 5 s on 4 vCPUs (AMD EPYC).", "Together these used 20 vCPU-minutes."]}}